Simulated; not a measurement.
{"formula": "Ca2Rh3IrP4", "space_group": "P-4m2", "property": "relaxed structure and formation energy", "method": {"name": "r²SCAN", "program": "dft", "known_error": "On compounds other than oxides and halides in our tests, it missed measured formation enthalpies by 0.06 eV per atom and volumes by 1.6% on average. Its competing phases and elements may have used any of our builds. Put on one zero, their energies agreed within 0.13 meV per atom in nine of ten, but about one magnetic run in fifty ended in another state."}, "notes": ["A learned potential took the relaxation's first steps, and DFT finished it. No distortion of lower symmetry was looked for, except any that an order of spins or orbitals brings, so the crystal may be unstable against one.", "The values with spin–orbit coupling rest on a further run, with no atom moved. All the others leave it out.", "The hull is built from a list of measured and predicted phases of these elements, in the same method. Most of those were relaxed by a learned potential and then loosely by DFT, which in a few left the potential's cell as it was.", "In our tests the cohesive energies of 22 transition metals missed by 0.4 eV per atom on average, and a compound carries its elements' errors in proportion.", "The states at the Fermi level are averaged over about 0.1 eV.", "A label such as Rh1 counts that element's sites, in the structure's order.", "Our list of phases has no other structure of this formula, so none was compared."], "values": {"formation_energy_eV_per_atom": -0.993, "energy_above_hull_meV_per_atom": 88, "cohesive_energy_eV_per_atom": 5.11, "band_gap_eV": 0.0, "states_at_fermi_level_per_eV_per_atom": 0.33, "unenhanced_sommerfeld_coefficient_mJ_per_K2_per_mol_of_atoms": 0.79, "density_g_per_cm3": 7.31, "volume_Å3_per_atom": 16.02, "magnetic_order": "none", "formation_energy_with_spin_orbit_eV_per_atom": -0.989, "band_gap_with_spin_orbit_eV": 0.0, "states_at_fermi_level_with_spin_orbit_per_eV_per_atom": 0.33, "dimensions_of_bonding": 3, "is_polar": false, "nearest_neighbours_Å": {"Rh–P": 2.33, "Ir–P": 2.43, "Ca–P": 3.07}, "neighbours": {"Ca": "8 P (4 at 3.07 and 4 at 3.13 Å) and 4 Rh at 3.12 Å", "Rh1": "4 P at 2.43 Å and 4 Ir at 2.89 Å [RhP₄ tetrahedron, angles 107 to 115°]", "Rh2": "5 P (4 at 2.33 and 1 at 2.36 Å) [distorted RhP₅ square pyramid]", "Ir": "4 P at 2.43 Å and 4 Rh at 2.89 Å [IrP₄ tetrahedron, angles 107 to 115°]", "P1 and P2": "4 Rh at 2.33 Å and 4 Ca at 3.07 Å", "P3": "3 Rh (1 at 2.36 and 2 at 2.43 Å), 2 Ir at 2.43 Å and 4 Ca at 3.13 Å"}, "shortest_distances_of_other_pairs_Å": {"Ca–Ir": 3.23, "Rh–Rh": 3.66}, "lowest_mixture_of_other_formulas": [{"formula": "CaRh2P2", "space_group": "P3_221", "share_of_atoms": 0.75, "formation_energy_eV_per_atom": -1.1, "structure_is_by_analogy": true}, {"formula": "CaIr2P2", "space_group": "P3_221", "share_of_atoms": 0.25, "formation_energy_eV_per_atom": -1.026, "structure_is_from": "the Materials Project"}], "energy_above_that_mixture_meV_per_atom": 88}, "structure": {"cell": {"a": 4.091, "c": 9.576}, "sites": [["Ca", "2g", 0, 0.5, 0.2612], ["Rh", "1a", 0, 0, 0], ["Rh", "2g", 0, 0.5, 0.6167], ["Ir", "1b", 0.5, 0.5, 0], ["P", "1c", 0.5, 0.5, 0.5], ["P", "1d", 0, 0, 0.5], ["P", "2g", 0, 0.5, 0.8632]], "relaxed_in": "r²SCAN", "before_relaxation": {"source": "a calculated one from the Alexandria database", "space_group": "P-4m2", "cell": {"a": 4.108, "c": 9.68}, "sites": [["Ca", "2g", 0, 0.5, 0.2604], ["Rh", "1a", 0, 0, 0], ["Rh", "2g", 0, 0.5, 0.6191], ["Ir", "1b", 0.5, 0.5, 0], ["P", "1c", 0.5, 0.5, 0.5], ["P", "1d", 0, 0, 0.5], ["P", "2g", 0, 0.5, 0.8638]]}}, "notes_on_the_results": {"notes": ["Through its 8 P, Ca shares faces with 4 Ca and 5 Rh, edges with 4 Ca, 2 Rh and 2 Ir, and corners with 4 Ca, 8 Rh and 4 Ir. Through its 4 P, Rh1 shares edges with 4 Ca and 4 Ir, and corners with 8 Ca and 8 Rh (Rh–P–Rh 115 to 123°). Through its 5 P, Rh2 shares faces with 5 Ca, edges with 4 Rh, and corners with 4 Ca, 6 Rh (Rh–P–Rh 123°) and 2 Ir. Through its 4 P, Ir shares edges with 4 Ca and 4 Rh, and corners with 8 Ca, 4 Rh and 4 Ir (Ir–P–Ir 115°).", "The formation energy is relative to fcc Ca, fcc Rh, fcc Ir and black P (measured enthalpies usually start from red P or else from white P, which lies higher).", "No lower state came from starting with parallel or opposed spins."]}, "run_times": {"relaxation_and_ground_state": ["The learned potential PET-MAD, first guess at the structure, which DFT may not use (10 atoms): 12 s on 4 vCPUs (AMD EPYC).", "r²SCAN single point, 10 runs: from 12 s (10 atoms, 196 k-points, light settings) to 50 s (20 atoms, 98 k-points, spin-polarised, light settings) on 4 vCPUs (AMD EPYC), summing to 4.0 min.", "r²SCAN single point (20 atoms, 128 k-points, spin-polarised, light settings): 19 s on 16 vCPUs (AMD EPYC).", "r²SCAN relaxation, 2 runs (10 atoms): 12 s (256 k-points, 6 steps) and 15 s (576 k-points, 4 steps) on 16 vCPUs (AMD EPYC).", "r²SCAN single point with band energies (10 atoms, 294 k-points, bands at 148 k-points): 16 s on 16 vCPUs (AMD EPYC).", "r²SCAN single point with density of states (10 atoms, 147 k-points, 1,176-point k-mesh for the density of states): 21 s on 4 vCPUs (AMD EPYC).", "r²SCAN+SOC single point with density of states (10 atoms, 147 k-points, 1,176-point k-mesh for the density of states): 29 s on 16 vCPUs (AMD EPYC).", "Together these used 42 vCPU-minutes."]}}